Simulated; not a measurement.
{"formula": "Ba3In(BO3)3", "space_group": "R-3", "property": "electronic permittivity and Born charges", "method": {"name": "HSE06 perturbation theory, with the ions held, on the structure from r²SCAN", "program": "dft", "known_error": "In our tests of HSE06 on 19 crystals without moments, the electronic permittivity was typically 2% from the measured one, and at worst 35% too low."}, "notes": ["The indices and the reflectance, at normal incidence, hold well below the gap and above the vibrations, and the polarisability is by Clausius and Mossotti's relation. A single permittivity is a mean over directions, and the single index and the reflectance follow from the mean electronic permittivity. The principal indices are listed lowest first, and the birefringence is their spread.", "Tensors have x along a and y in the plane of a and b, and a Born tensor is that of the atom at its site's listed position, with a row for each direction of the field. An element's sites are numbered in the structure's order.", "The structure's stability wasn't tested in HSE06.", "The remaining notes are on the crystal's structure and ground state.", "The gap in r²SCAN is typically 20 to 30% too narrow, by our tests."], "values": {"electronic_permittivity": 3.12, "refractive_index": 1.77, "principal_refractive_indices": [1.761, 1.761, 1.778], "birefringence": 0.017, "reflectance_below_the_gap": 0.077, "electronic_polarisability_Å3_per_formula_unit": 21.9, "electronic_permittivity_tensor": [[3.1, 0, 0], [0, 3.1, 0], [0, 0, 3.16]], "born_charges_e": [{"site": "Ba", "mean": 2.71, "tensor": [[2.81, 0.24, 0.06], [0.21, 2.77, 0], [0.11, -0.07, 2.54]]}, {"site": "In1", "mean": 3.4, "tensor": [[3.19, -0.16, 0], [0.16, 3.19, 0], [0, 0, 3.82]]}, {"site": "In2", "mean": 3.35, "tensor": [[3.25, -0.09, 0], [0.09, 3.25, 0], [0, 0, 3.56]]}, {"site": "B", "mean": 2.06, "tensor": [[2.08, -0.91, -0.09], [-1.03, 1.35, -0.49], [-0.29, -0.3, 2.77]]}, {"site": "O1", "mean": -1.98, "tensor": [[-2.23, 0.43, -0.26], [0.57, -1.95, 0.36], [-0.23, 0.29, -1.77]]}, {"site": "O2", "mean": -1.94, "tensor": [[-2.1, -0.06, -0.37], [-0.1, -1.69, -0.11], [-0.45, -0.14, -2.04]]}, {"site": "O3", "mean": -1.97, "tensor": [[-1.66, 0.08, -0.15], [0.05, -1.53, 0.44], [-0.06, 0.33, -2.73]]}]}, "structure": {"cell": {"a": 12.781, "c": 9.401}, "sites": [["Ba", "18f", 0.0388, 0.4701, 0.3055], ["In", "3a", 0, 0, 0], ["In", "3b", 0, 0, 0.5], ["B", "18f", 0.0553, 0.1864, 0.235], ["O", "18f", 0.0114, 0.2579, 0.1866], ["O", "18f", 0.032, 0.8834, 0.1451], ["O", "18f", 0.0496, 0.1621, 0.3799]], "relaxed_in": "r²SCAN", "starting_structure": "a calculated one from the Materials Project"}, "ground_state": {"method": "r²SCAN", "program": "dft", "energy_above_hull_meV_per_atom": 0, "magnetic_order": "none"}, "run_times": {"this_property": ["HSE06 single point (32 atoms, 2×2×2 k-mesh): 24 s on 16 vCPUs (AMD EPYC).", "HSE06 DFPT permittivity and Born charges with their ground state (32 atoms, 2×2×2 k-mesh): 7.2 min on 16 vCPUs (AMD EPYC).", "Together these used 2.0 vCPU-hours."]}}